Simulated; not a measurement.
{"material": "A free film of polar orthorhombic (Pca2₁) Hf0.5Zr0.5O2 with (111) faces, 5 layers of cations thick, at its crystal's own lattice, with 4 × (H2O taken up) on each face of the cell, with 1 × (H⁺ taken off on the polarisation's positive face and H⁺ added on its negative one) in the cell", "series": ["A free film of a compound in the phase polar orthorhombic (Pca2₁) with (111) faces, 5 layers of cations thick, at its crystal's own lattice, with 4 × (H2O taken up) on each face of the cell, with 1 × (H⁺ taken off on the polarisation's positive face and H⁺ added on its negative one) in the cell. What changes is the compound.", "A free film of polar orthorhombic (Pca2₁) Hf0.5Zr0.5O2 with (111) faces, at its crystal's own lattice, with 4 × (H2O taken up) on each face of the cell, with 1 × (H⁺ taken off on the polarisation's positive face and H⁺ added on its negative one) in the cell. What changes is the thickness.", "A free film of polar orthorhombic (Pca2₁) Hf0.5Zr0.5O2 with (111) faces, 5 layers of cations thick, at its crystal's own lattice, with n × (H2O taken up) on each face of the cell, with 1 × (H⁺ taken off on the polarisation's positive face and H⁺ added on its negative one) in the cell. What changes is the number n.", "A free film of polar orthorhombic (Pca2₁) Hf0.5Zr0.5O2 with (111) faces, 5 layers of cations thick, at its crystal's own lattice, with 4 × (H2O taken up) on each face of the cell. What changes is what cancels the polarisation's bound charge."], "method": "Plane-wave PAW DFT in VASP 6.6.1, with static nuclei and a 600 eV cutoff, on a neutral periodic film of Zr10Hf10O48H16 with 14 Å of vacuum and a dipole correction. It was cut from the crystal's r²SCAN+rVV10 structure (indexed on a cell of 5.248, 5.039 and 5.061 Å at 90.0°, 90.2° and 90.0°), with a face of 7.142 × 7.275 Å at 60.9°. Hf and Zr fill alternate planes, which cross the film. Energies are on a 1×2 k-mesh that is shifted off Γ. Levels are on a 2×2 one with Γ, which can miss a band's edge, and so are HSE06's energies, as differences from r²SCAN+rVV10's. One-shot HSE06 is HSE06's energy and levels on r²SCAN+rVV10's orbitals, without self-consistency. There is no vibrational energy, substrate or electrode. The learned potential PET-MAD, with an electrostatic term of ours, relaxed 1548 arrangements of a face on 1 cut of the crystal, with the inside held, and then 48 whole films. It also relaxed 6 starts made from the forms that like films take at another thickness or strain, in a smaller cell or in a like compound, or from its own with Hf and Zr exchanged. With steps from PET-MAD, r²SCAN+rVV10 relaxed 4 structures, and this is the lowest that keeps the phase. The others ended +0.04, +0.08 and +0.17 eV from it. No larger cell was searched, and no other phase unless this film or a like one fell into it. Every atom was free, with no symmetry. The other functionals' values are single points on that structure and on its crystal's. By our own marks, a film keeps its phase if at most a twentieth of its middle layers' bonds break, as few are new, and as vectors they lie within 0.35 Å of the crystal's on average. A bond that moves by over 1.2 Å counts as broken.", "known_errors": ["We have no measured energy for this sort of ending.", "The crystals' ionisation energies in HSE06, one-shot or self-consistent, against 9 from photoemission on oxides and GaN: 7% off on average (our mark is 10%), and 3 are too large in size; the changes between them are 71% off (mark 50%), and 24 of 27 go the right way. This missed our marks.", "A search with twice the effort, from another seed, found a lower form, by over 0.02 J/m², in 3 of 34 films with an ending or moved ions that keep their phase. The largest gain was 0.09 J/m², or 8% of their mean surface energy.", "The records give the forms so found, but a film with no such start may have missed as much.", "With hydrogen on the faces, the levels depend on which of several nearly tied arrangements is lowest. In 33 of our first 94 watered films with several forms, those within 0.1 eV of each other differed by over 0.5 eV in the vacuum's step, and by up to 1.9 eV, or 30% of an ionisation energy.", "In PBEsol, Quantum ESPRESSO's energies for each area differ from VASP's by 1.1% on average, in 82 of our bare films.", "On average over the 306 of our bare Hf0.5Zr0.5O2 films that had both, one-shot HSE06 differs from self-consistent HSE06 by 0.2% in the energy for each area, +0.05 eV (+0.6%) in the ionisation energy and +0.13 eV (+2.4%) in the gap."], "doubts": ["Some of these results are doubtful; see the notes after them."], "thickness_at_the_crystal's_density_nm": 1.47, "r²SCAN+rVV10_phase": "Of the 53 bonds that its middle has as cut, it has broken 0, and it has made 0 new. As vectors they lie 0.03 Å from the crystal's. The coordination there is 6.8. So it keeps its phase.", "energies": {"about": "The film's energy over that of its crystal and the gases, for the area of its two faces, so it's their mean. The cell takes up 8 H2O, as free molecules at 0 K.", "surface_energy_J_per_m2": {"r²SCAN+rVV10": -0.307, "r²SCAN": -0.329, "PBEsol": -0.399, "LDA": -0.74, "one-shot HSE06": -0.171}, "the_compound's_usual_phase": "monoclinic (P2₁/c)", "the_film's_energy_over_that_phase's_crystal_and_the_gases_meV_per_cation": {"r²SCAN+rVV10": -48.3, "r²SCAN": -38.5, "PBEsol": -57.7, "LDA": -166.2, "one-shot HSE06": 17.7}, "its_own_crystal's_part_of_that_meV_per_cation": {"r²SCAN+rVV10": 38.7, "r²SCAN": 54.6, "PBEsol": 55.2, "LDA": 43.3, "one-shot HSE06": 66.1}, "coverage": "8.81 × (H2O taken up) per nm²", "energy_of_the_change_from_the_bare_film_eV": {"for": "the whole cell", "r²SCAN+rVV10": -11.158, "r²SCAN": -9.872, "PBEsol": -9.908, "LDA": -13.201, "one-shot HSE06": -8.308, "methods_agree_on_the_sign": "yes"}}, "r²SCAN+rVV10_stress": {"about": "The film's stress beyond its crystal's, as the mean of its two faces. It's positive where a face would shrink, and x is along the cell's first axis.", "surface_stress_N_per_m": {"xx": 1.15, "yy": 0.74, "xy": -0.08}}, "r²SCAN+rVV10_polarisation": {"the_crystal's_bound_charge_by_formal_charges": "0.87 e on each face of the cell (31 μC/cm²), positive on the bottom", "opposite_charge_of_the_moved_ions_e": 1, "cations'_mean_shift_against_the_anions_along_x_y_and_the_normal_A": {"in_the_crystal": [0.204, -0.127, -0.16], "in_the_film's_middle": [0.209, -0.133, -0.177]}, "about_that_shift": "The film's is the crystal's, plus the mean change in each middle cation's offset from the centre of the 8 anions that are its nearest in the unstrained crystal. ", "that_shift_in_the_middle_along_the_crystal's_as_percent_of_it": 105}, "levels_eV": {"the_top's_vacuum_over_the_bottom's": {"r²SCAN+rVV10": -1.0, "r²SCAN": -1.0, "PBEsol": -0.96, "LDA": -0.96}, "about_the_edges": "Against the vacuum beside each face. The film's own edges are its last filled and first empty levels, wherever in the film they lie. The crystal's edges are those of the bulk, placed by the mean potential at the middle layers' cations, so they leave out surface states and confinement.", "the_film's_own_edges": {"r²SCAN+rVV10": {"top": {"ionisation_energy": 5.3, "electron_affinity": 0.74}, "bottom": {"ionisation_energy": 6.3, "electron_affinity": 1.74}, "gap": 4.57}, "one-shot HSE06": {"top": {"ionisation_energy": 6.06, "electron_affinity": 0.5}, "bottom": {"ionisation_energy": 7.06, "electron_affinity": 1.5}, "gap": 5.56}}, "the_crystal's_edges": {"r²SCAN+rVV10": {"top": {"ionisation_energy": 5.25, "electron_affinity": 0.7}, "bottom": {"ionisation_energy": 6.25, "electron_affinity": 1.7}, "gap": 4.55}, "one-shot HSE06": {"top": {"ionisation_energy": 6.0, "electron_affinity": 0.22}, "bottom": {"ionisation_energy": 7.0, "electron_affinity": 1.22}, "gap": 5.78}}, "change_in_the_crystal's_ionisation_energy_from_the_bare_film_as_the_faces'_mean": {"r²SCAN+rVV10": -1.56, "one-shot HSE06": -1.56, "methods_agree_on_the_sign": "yes"}}, "r²SCAN+rVV10_structure": {"about": "Coordinations are Hoppe's effective ones, with their weighted bond lengths. An anion's charge is Bader's, with its hydrogens'. A face's anions are those down to 1.2 Å under its outer layer of cations.", "space_group_within_0.05_A": "P1", "its_cut_leaves_two_like_faces": false, "the_crystal": {"coordination": 6.8, "bond_A": 2.139, "bader_charge_e": 2.67, "anions": ["4 O on 3 cations at 2.11 Å, -1.33 e", "4 O on 4 cations at 2.18 Å, -1.35 e"]}, "layers_of_cations_from_the_top": {"coordination": [6.7, 6.7, 6.8, 6.8, 6.9], "bond_A": [2.141, 2.139, 2.14, 2.142, 2.161], "bader_charge_e": [2.67, 2.67, 2.67, 2.68, 2.67]}, "spacings_between_them_A": [2.94, 2.945, 2.941, 2.931], "their_changes_from_the_crystal's_percent": [-0.3, -0.1, -0.3, -0.6], "each_face's_anions_and_any_foreign_ones_inside": {"top": ["4 O on 3 cations at 2.12 Å, -1.32 e", "2 O on 4 cations at 2.17 Å, -1.34 e", "1 OH on 1 cation at 2.19 Å, -0.69 e", "2 OH on 2 cations at 2.21 Å, -0.70 e", "1 OH2 on 0 cations, -0.02 e", "2 OH2 on 1 cation at 2.32 Å, +0.01 e"], "bottom": ["4 O on 3 cations at 2.13 Å, -1.31 e", "2 O on 4 cations at 2.19 Å, -1.34 e", "1 OH on 1 cation at 2.10 Å, -0.70 e", "3 OH on 2 cations at 2.27 Å, -0.70 e", "1 OH on 3 cations at 2.27 Å, -0.68 e", "1 OH2 on 1 cation at 2.35 Å, +0.01 e"]}, "cell_A": [[7.142, 0.0, 0.0], [3.541, 6.355, 0.0], [0.0, 0.0, 33.1]], "fractional_positions": {"H": "0.7089 0.4182 0.7880; 0.6113 0.4348 0.7432; 0.9363 0.1539 0.7412; 0.8263 0.5492 0.7334; 0.1689 0.0480 0.7249; 0.3036 0.5936 0.7240; 0.8132 0.7600 0.7128; 0.3143 0.3284 0.7054; 0.6621 0.1192 0.7027; 0.9548 0.1320 0.2463; 0.7600 0.9288 0.2388; 0.3768 0.8408 0.2372; 0.8352 0.4402 0.2360; 0.5905 0.4119 0.2316; 0.0227 0.6087 0.2258; 0.2381 0.6001 0.2120", "O": "0.7492 0.3964 0.7601; 0.0471 0.0242 0.7282; 0.4392 0.4787 0.7151; 0.8935 0.6055 0.7147; 0.2566 0.2513 0.6902; 0.7227 0.9931 0.6862; 0.3223 0.8621 0.6716; 0.8029 0.3242 0.6682; 0.1274 0.6605 0.6567; 0.6791 0.6931 0.6362; 0.1363 0.1760 0.6244; 0.5013 0.2755 0.6234; 0.9192 0.9593 0.6011; 0.3997 0.6583 0.5913; 0.9896 0.5417 0.5874; 0.4738 0.9950 0.5816; 0.8005 0.3410 0.5675; 0.3327 0.3650 0.5459; 0.7958 0.8620 0.5368; 0.1695 0.9563 0.5336; 0.5826 0.6399 0.5105; 0.0502 0.3492 0.5022; 0.6501 0.2275 0.4990; 0.1360 0.6789 0.4943; 0.4580 0.0260 0.4797; 0.9923 0.0474 0.4568; 0.4539 0.5419 0.4471; 0.8239 0.6448 0.4445; 0.2357 0.3211 0.4227; 0.7075 0.0360 0.4136; 0.3111 0.9105 0.4102; 0.7954 0.3629 0.4047; 0.1154 0.7120 0.3931; 0.6527 0.7367 0.3670; 0.1131 0.2280 0.3582; 0.4688 0.3323 0.3566; 0.8936 0.0025 0.3324; 0.3445 0.7451 0.3285; 0.9775 0.6029 0.3225; 0.4516 0.0474 0.3139; 0.7478 0.4120 0.3123; 0.3083 0.4205 0.2796; 0.7735 0.9077 0.2677; 0.0857 0.0628 0.2633; 0.4480 0.7141 0.2532; 0.9058 0.5058 0.2502; 0.6848 0.2648 0.2376; 0.0943 0.6975 0.2206", "Hf": "0.0039 0.9961 0.6573; 0.9916 0.4720 0.6521; 0.6669 0.6727 0.5669; 0.6512 0.1652 0.5649; 0.3258 0.3579 0.4786; 0.3122 0.8457 0.4750; 0.9845 0.0381 0.3888; 0.9724 0.5330 0.3872; 0.6476 0.7184 0.3009; 0.6264 0.2186 0.2981", "Zr": "0.4825 0.5405 0.6522; 0.4655 0.0203 0.6454; 0.1428 0.2179 0.5605; 0.1336 0.7064 0.5594; 0.8025 0.9021 0.4730; 0.7916 0.3887 0.4692; 0.4649 0.5839 0.3837; 0.4507 0.0729 0.3807; 0.1183 0.2933 0.2978; 0.1304 0.7558 0.2894"}}, "notes_on_the_results": {"doubts": ["Some of its molecules are on no cation, and can turn at little cost, so its levels and the vacuum's step are those of just one of many nearly tied arrangements."]}, "run_times": ["a crystal's r²SCAN+rVV10 relaxation in VASP, with steps from PET-MAD, 2 runs (12 atoms): 255 to 281 s each on 16 vCPUs (AMD EPYC, Intel Xeon).", "a search of the faces with the learned potential PET-MAD, 5 runs (60 to 84 atoms): 336 to 1,887 s each on 16 vCPUs (AMD EPYC, Intel Xeon).", "a film's r²SCAN+rVV10 relaxation in VASP, with steps from PET-MAD, 7 runs (60 to 84 atoms): 711 to 1,557 s each on 16 vCPUs (AMD EPYC, Intel Xeon).", "relaxations with the learned potential PET-MAD, 4 runs (60 to 84 atoms): 42 to 122 s each on 8 vCPUs (AMD EPYC, Intel Xeon).", "a film's single points in VASP, in r²SCAN+rVV10, r²SCAN, PBEsol and the LDA, with Bader's charges by critic2, 2 runs (60 to 84 atoms): 1,193 to 1,492 s each on 16 vCPUs (AMD EPYC, Intel Xeon).", "a film's one-shot HSE06 single point in VASP, after one in r²SCAN+rVV10 (84 atoms): 1,341 s on 32 vCPUs (AMD EPYC).", "a crystal's single points in VASP, in r²SCAN+rVV10, r²SCAN, PBEsol and the LDA, with Bader's charges by critic2 (12 atoms): 248 s on 8 vCPUs (AMD EPYC).", "a crystal's one-shot HSE06 single point in VASP, after one in r²SCAN+rVV10, 3 runs (12 atoms): 174 to 248 s each on 8 vCPUs (AMD EPYC).", "a crystal's single points in VASP, in r²SCAN+rVV10, r²SCAN, PBEsol and the LDA, with Bader's charges by critic2, 2 runs (12 atoms): 169 to 322 s each on 16 vCPUs (AMD EPYC).", "a film's one-shot HSE06 single point in VASP, after one in r²SCAN+rVV10 (60 atoms): 1,183 s on 16 vCPUs (Intel Xeon).", "a molecule's r²SCAN+rVV10 relaxation in VASP, and its single points in the other functionals (3 atoms): 457 s on 16 vCPUs (AMD EPYC)."]}